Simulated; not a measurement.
{"formula": "Sr2CoNpO6", "space_group": "P2_1/c", "property": "a calculation that gave no result", "of": {"calculation": "a fit to the energies of spin orders", "settings": {"transition": "Curie"}}, "method": {"name": "a fit to the energies of spin orders, for the crystal as relaxed in r²SCAN+U (U = 2.3 eV on Co and 1 eV on Np)", "program": "The DFT code for the ground state"}, "notes": ["The remaining notes are on the crystal's structure and ground state.", "The ground state's moments on neptunium are the spins alone, without the orbital moments that spin–orbit coupling brings. The real moments on neptunium, and their order, may be quite different, or they may vanish.", "In our tests on oxides, the gap in r²SCAN with a U missed measured ones by 0.5 eV on average, and was about as often too wide as too narrow.", "With spin–orbit coupling a gap in r²SCAN+U is usually too narrow, so it needn't be nearer the real one than the gap without.", "r²SCAN+U can choose the wrong magnetic order, or give one to a crystal that really has none."], "structure": {"cell": {"a": 5.766, "b": 5.796, "c": 9.971, "beta": 125.23}, "sites": [["Sr", "4e", 0.2422, 0.0333, 0.7489], ["Co", "2a", 0, 0, 0], ["Np", "2d", 0.5, 0, 0.5], ["O", "4e", 0.1823, 0.2135, 0.4648], ["O", "4e", 0.2491, 0.7176, 0.4614], ["O", "4e", 0.3222, 0.017, 0.2518]], "relaxed_in": "r²SCAN+U (U = 2.3 eV on Co and 1 eV on Np)", "starting_structure": "a calculated one from the Alexandria database"}, "ground_state": {"method": "r²SCAN+U", "program": "dft", "energy_above_hull_meV_per_atom": 0, "magnetic_order": "ferromagnetic"}, "notes_on_the_results": {"notes": ["The calculation in r²SCAN+U (U = 2.3 eV on Co and 1 eV on Np) gave no ordering temperature. The couplings were to be fitted to the energies of collinear orders. 13 runs were made, in cells of up to 40 atoms, of which 2 are left out, for moments that changed their sizes or directions. The k-meshes have 16 to 36 points. That leaves too few to fix the couplings, so there are no values. Spins that turn over or change size with their order don't follow a Heisenberg model."]}, "run_times": {"this_calculation": ["r²SCAN+U single point, 11 runs (spin-polarised): from 29 s (20 atoms, 36 k-points) to 84 s (40 atoms, 16 k-points) on 16 vCPUs, summing to 11 min.", "r²SCAN+U single point, 2 runs (20 atoms, 36 k-points, spin-polarised): 46 to 57 s each on 4 vCPUs (Intel Xeon).", "Together these used 3.0 vCPU-hours."]}}